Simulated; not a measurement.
{"formula": "Sr2Zn2Ga", "space_group": "C2/m", "property": "magnetic ground state among collinear orders", "method": {"name": "r²SCAN", "program": "dft", "known_error": "On metals with no moment on V to Ni or in an f shell in our tests, it told rightly whether a magnet has a net moment or is an antiferromagnet in 4 of 7, gave moments to 7 of 18 that have no magnetic order, and made weak magnets' moments several times too large. Its competing phases and elements may have used any of our builds. Put on one zero, their energies agreed within 0.13 meV per atom in nine of ten, but about one magnetic run in fifty ended in another state."}, "notes": ["The polarisation is averaged over about 0.1 eV.", "This is the lowest state found from two collinear starts."], "caution": "Some of these results are doubtful; see the notes after them.", "structure": {"cell": {"a": 11.241, "b": 4.643, "c": 11.576, "beta": 118.5}, "sites": [["Sr", "4i", 0.0281, 0, 0.3456], ["Sr", "4i", 0.206, 0, 0.1147], ["Zn", "4i", 0.3551, 0, 0.4376], ["Zn", "4i", 0.4919, 0, 0.8854], ["Ga", "4i", 0.2693, 0, 0.6568]], "relaxed_in": "r²SCAN", "starting_structure": "a calculated one from the Alexandria database"}, "values": {"magnetic_order": "ferromagnetic", "kind_of_order_is_decided_in_this_method": false, "net_moment_μB_per_formula_unit": 0.21, "magnetisation_T": 0.018, "spin_polarisation_at_fermi_level_percent": 5}, "ground_state": {"method": "r²SCAN", "program": "dft", "energy_above_hull_meV_per_atom": 21}, "notes_on_the_results": {"notes": ["The magnetic order is undecided, since no order with opposed spins was tried. The values are for parallel spins. The moment lies between the atoms. DFT often gives a metal weak moments that the real one lacks, so this one's may not be real."]}}